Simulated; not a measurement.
{"formula": "CaFeP2O7", "space_group": "P-1", "property": "Bader charges", "method": {"name": "r²SCAN+U (U = 2.5 eV on Fe), with Bader's analysis of the density", "program": "our DFT code", "known_error": "In our tests on over 100 crystals, our DFT code's and VASP's mean charges of an element differed by 0.01 e in the median, and by about 0.3 e at most, in perchlorates, where our DFT code's match a calculation with all the electrons."}, "notes": ["Sites are numbered by element in the order of the structure's list, and are given only where an element's atoms differ by 0.05 e or more.", "A Bader charge is not an oxidation state: in a salt it's usually smaller, and in an alloy it also counts how the atoms share the space.", "Our own script averages the atoms' charges, and gives any maximum of the density on a bond between two like atoms of a non-metal or metalloid to those atoms.", "The remaining notes are on the crystal's structure and ground state.", "In our tests on oxides, the gap in r²SCAN with a U missed measured ones by 0.5 eV on average, and was about as often too wide as too narrow.", "r²SCAN+U can choose the wrong magnetic order, or give one to a crystal that really has none."], "values": {"mean_charges_e": {"Ca": 1.68, "Fe": 1.56, "P": 3.88, "O": -1.57}, "charges_of_unlike_sites_e": {"O1": -1.55, "O2": -1.63, "O3": -1.57, "O4": -1.56, "O5": -1.56, "O6": -1.57, "O7": -1.56}, "mean_basin_volumes_Å3": {"Ca": 12.1, "Fe": 10.0, "P": 2.8, "O": 14.2}}, "structure": {"cell": {"a": 6.505, "b": 6.561, "c": 6.508, "alpha": 87.37, "beta": 67.38, "gamma": 82.38}, "sites": [["Ca", "2i", 0.2363, 0.1187, 0.2945], ["Fe", "2i", 0.3962, 0.3545, 0.7244], ["P", "2i", 0.1361, 0.6252, 0.1779], ["P", "2i", 0.2705, 0.859, 0.7613], ["O", "2i", 0.1028, 0.3737, 0.6518], ["O", "2i", 0.1009, 0.7671, 0.9815], ["O", "2i", 0.1255, 0.9429, 0.637], ["O", "2i", 0.2422, 0.4137, 0.0759], ["O", "2i", 0.2919, 0.7293, 0.2503], ["O", "2i", 0.3812, 0.0227, 0.8266], ["O", "2i", 0.4527, 0.6822, 0.6406]], "relaxed_in": "r²SCAN+U (U = 2.5 eV on Fe)", "starting_structure": "a calculated one from the Materials Project"}, "ground_state": {"method": "r²SCAN+U", "program": "our DFT code", "energy_above_hull_meV_per_atom": 0, "magnetic_order": "antiferromagnetic"}, "run_times": {"this_property": ["Our DFT code, r²SCAN+U single point with Bader charges (44 atoms, 84 k-points, spin-polarised): 97 s on 16 vCPUs (AMD EPYC)."]}}